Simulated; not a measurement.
{"formula": "Pb3MgNb2O9", "space_group": "Cm", "property": "refractive index and optical absorption", "method": {"name": "r²SCAN by independent particles, moved to HSE06's gap, without excitons, local fields, phonons or spin–orbit coupling", "program": "dft", "known_error": "In our tests on 54 crystals with direct gaps over 1.2 eV, it missed the refractive index measured below the gap by 3% on average, while Abbe numbers were about a quarter too high, and absorption near the edge was often only half the measured."}, "notes": ["If p, d or f levels of Pb form a band edge, spin–orbit coupling mixes them, which can brighten a weak or forbidden transition, though not one that parity forbids.", "The onsets share the error of HSE06's gap. In our tests on 25 oxides of early transition metals to which it gave 2 to 4 eV, HSE06 missed the measured gap, mostly an edge of absorption, by 0.4 eV on average, and was usually too wide.", "Coordinates of k are in the reciprocal axes of the conventional cell.", "The remaining notes are on the crystal's structure and ground state.", "The gap in r²SCAN is typically 20 to 30% too narrow, by our tests."], "caution": "Some of these results are doubtful; see the notes after them.", "structure": {"cell": {"a": 5.682, "b": 17.074, "c": 4.186, "beta": 90.5}, "sites": [["Pb", "2a", 0, 0, 0], ["Pb", "4b", 0.0498, 0.3554, 0.9903], ["Mg", "2a", 0.5464, 0, 0.4427], ["Nb", "4b", 0.0597, 0.1691, 0.4614], ["O", "2a", 0.5858, 0, 0.9249], ["O", "4b", 0.0566, 0.1676, 0.9012], ["O", "4b", 0.2919, 0.2544, 0.3874], ["O", "4b", 0.311, 0.0929, 0.3991], ["O", "4b", 0.3245, 0.414, 0.3852]], "relaxed_in": "r²SCAN", "starting_structure": "a calculated one from the Materials Project"}, "values": {"refractive_index_at_long_wavelengths": 2.35, "electronic_permittivity": 5.52, "refractive_index_at_589_nm": 2.44, "refractive_index_at_589_nm_by_polarisation": {"along c": 2.38, "along b": 2.47, "along a": 2.47}, "birefringence_at_long_wavelengths": 0.08, "birefringence_at_589_nm": 0.098, "abbe_number": 21, "onset_of_direct_absorption_at_1_per_μm_eV": 4.0, "onset_above_band_gap_eV": 0.63, "onset_of_direct_absorption_at_10_per_μm_eV": 4.41, "direct_absorption_at_589_nm_per_μm": 0, "efficiency_of_an_ideal_solar_cell_0.5_μm_thick_by_direct_absorption_percent": 0.1}, "measured": ["Measured on Pb3MgNb2O9 (cubic perovskite (average), B-site disordered relaxor, Pm-3m): electronic permittivity 5.83 (single crystal, fit of IR reflectivity).", "Measured on Pb3MgNb2O9 (cubic perovskite, Pm-3m): refractive index 2.56 (at 633 nm, 298 K).", "Measured on Pb3MgNb2O9 (Pm-3m): refractive index 2.56 (single crystal, at 630 nm, 298 K, zero electric field).", "Measured on Pb3MgNb2O9 (Pm-3m): refractive index 2.53 (single crystal, at 632.8 nm, 298 K)."], "ground_state": {"method": "r²SCAN", "program": "dft", "energy_above_hull_meV_per_atom": 16, "magnetic_order": "none"}, "notes_on_the_results": {"notes": ["Every transition is moved up by 0.76 eV, which makes the least direct gap 3.76 eV, as in HSE06. The band gap in HSE06 is 3.37 eV, and without phonons nothing is absorbed between the two.", "The transition across r²SCAN's least direct gap, at the zone-boundary point k = (0, 0, 0.5), is weak: its Kane energy 2|p|²/m is 0.02 eV, as a mean over polarisations. The first transition at that point whose mean Kane energy is 1 eV or more lies 0.87 eV higher.", "The polarisations' onsets lie close together: their spread, from where one reaches 1 per μm to where all do, is 0.08 eV.", "Up to 11 eV, the mean ε₂, smoothed by 0.1 eV, has a peak of 11 at 6.2 eV.", "Spin–orbit coupling, which is left out, narrows the least direct gap by 0.12 eV, and may move the onsets by as much."]}, "run_times": {"this_property": ["HSE06 single point with band energies (15 atoms, 48 k-points, bands at 5 k-points): 52 s on 16 vCPUs (Intel Xeon).", "r²SCAN single point with independent-particle optics (15 atoms, 80 k-points, 40-point k-mesh for the optics, 121 bands, k·p interpolation between the k-points): 2.4 min on 4 vCPUs (Intel Xeon).", "r²SCAN single point with independent-particle optics (15 atoms, 80 k-points, 1 k-point for the optics, 34 empty bands): 69 s on 4 vCPUs (Intel Xeon).", "Together these used 28 vCPU-minutes."]}}